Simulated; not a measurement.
{"formula": "Na2ZnSiO4", "space_group": "Pc", "property": "orbital make-up of the electronic states", "method": {"name": "r²SCAN, with Löwdin's projections of the states", "program": "our DFT code", "known_error": "In our tests on 61 crystals, our DFT code and VASP agreed within 0.05 eV on a centre and 1 point on a share nine times in ten, but another choice of orbitals often changes a share by 10 to 60% of itself, and typically moves a centre by 0.1 eV, or by 0.3 for an early metal's d and 0.7 for a metal's p."}, "notes": ["Our DFT code projects the states on free atoms' orbitals, made orthogonal by Löwdin's method, and our own script averages over energy, so counts and shares are approximate.", "A shell's centre is the mean energy of the middle 80% of its filled states, over all its element's atoms, and its marks are the means around their 10% and 90% points. Its count includes its share of the bonds, so a formally empty shell has one too.", "What a shell has below the lowest energy that is counted, as in the 2s bands of N, O and F, is left out, so its count can be short.", "In our tests against measurement (in arXiv:1505.05245 and arXiv:2007.11150), r²SCAN put the d states of Zn and Cd 1.6 to 3.2 eV too high.", "Energies are from the valence-band top, and states are counted down to −12 eV, or −17 for Zn 3d. A shell may have gaps between its marks, so its centre is a mean and needn't be a level. Weight in a distant band can pull a mark far out, and the centre too.", "The shares of the highest filled and the lowest empty state are means over any states that are degenerate with them. Those within 0.3 eV can differ, since a flatter band nearby can outweigh that state.", "The remaining notes are on the crystal's structure and ground state.", "The gap in r²SCAN is typically 20 to 30% too narrow, by our tests."], "caution": "Some of these results are doubtful; see the notes after them.", "structure": {"cell": {"a": 5.234, "b": 5.447, "c": 8.751, "beta": 126.93}, "sites": [["Na", "2a", 0, 0.1836, 0], ["Na", "2a", 0.2597, 0.3223, 0.7552], ["Zn", "2a", 0.496, 0.188, 0.5058], ["Si", "2a", 0.7392, 0.3128, 0.2532], ["O", "2a", 0.0711, 0.2092, 0.4471], ["O", "2a", 0.4563, 0.2896, 0.28], ["O", "2a", 0.6291, 0.1584, 0.0613], ["O", "2a", 0.7904, 0.3976, 0.7258]], "relaxed_in": "r²SCAN", "starting_structure": "a measured one from the Crystallography Open Database"}, "values": {"filled_shells": {"Zn 3d": {"electrons_per_atom": 9.9, "centre_eV": -3.86, "lower_mark_eV": -5.0, "upper_mark_eV": -1.4}, "Si 3p": {"electrons_per_atom": 0.9, "centre_eV": -3.68, "lower_mark_eV": -5.0, "upper_mark_eV": -1.8}, "O 2p": {"electrons_per_atom": 5.3, "centre_eV": -2.2, "lower_mark_eV": -5.2, "upper_mark_eV": -0.3}}, "shares_within_0.3_eV_of_the_valence_band_top_percent": {"O 2p": 88, "Zn 3d": 10, "the rest": 2}, "shares_within_0.3_eV_of_the_conduction_band_bottom_percent": {"O 2p": 4, "the rest": 95}, "shares_of_the_highest_filled_state_percent": {"O 2p": 88, "Zn 3d": 11, "the rest": 2}, "shares_of_the_lowest_empty_state_percent": {"O 2p": 2, "the rest": 98}}, "ground_state": {"method": "r²SCAN", "program": "our DFT code", "energy_above_hull_meV_per_atom": 0, "magnetic_order": "none"}, "notes_on_the_results": {"notes": ["The rest of the states lies in shells that aren't named, such as most elements' outer s, or in no orbital, as between the atoms. At the conduction-band bottom it is so large that the named shells are a poor description. Most metals' empty p shells aren't projected on, so their neighbours' counts and shares take in part of that weight."]}, "run_times": {"this_property": ["Our DFT code, r²SCAN single point with density of states (16 atoms, 100 k-points, 880-point k-mesh for the density of states): 43 s on 16 vCPUs (AMD EPYC)."]}}